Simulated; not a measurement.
{"formula": "Ba2OS", "space_group": "Pmn2_1", "property": "band gap under pressure", "method": {"name": "r²SCAN+rVV10, from cells of slightly less and more volume with the shape and atoms relaxed, at 0 K", "program": "dft", "known_error": "In our tests of r²SCAN on nine mostly stiff crystals without moments, the gap's dE/d ln V was on average 1.0 eV from the measured one and its dE/dP 7 meV per GPa, though a soft crystal's error per GPa can be many times that."}, "notes": ["The remaining notes are on the crystal's structure and ground state.", "The gap in r²SCAN+rVV10 is typically 20 to 30% too narrow, by our tests."], "structure": {"cell": {"a": 4.083, "b": 8.37, "c": 6.304}, "sites": [["Ba", "2a", 0, 0.0867, 0], ["Ba", "2a", 0, 0.6505, 0.0547], ["O", "2a", 0, 0.1193, 0.5964], ["S", "2a", 0, 0.6364, 0.5616]], "relaxed_in": "r²SCAN+rVV10", "starting_structure": "a calculated one from the Open Quantum Materials Database"}, "values": {"gap_slope_with_pressure_meV_per_GPa": -33.4, "gap_slope_with_log_volume_eV": 1.75, "least_direct_gap_slope_with_log_volume_eV": 1.75, "hydrostatic_bulk_modulus_GPa": 52.5}, "ground_state": {"method": "r²SCAN+rVV10", "program": "dft", "energy_above_hull_meV_per_atom": 78, "band_gap_eV": 2.55, "magnetic_order": "none"}, "notes_on_the_results": {"notes": ["With 2% less and more volume (steps of 0.02 in ln V), and the shape and atoms relaxed, the pressure changes by +1.10 and −1.00 GPa, which is a bulk modulus of 52.5 GPa. Each 1% of volume changes a by 0.30%, b by 0.25% and c by 0.46%.", "The r²SCAN+rVV10 gap changes by −37 meV when squeezed and by +33 meV when stretched, so dE/d ln V is 1.75 eV and dE/dP is −33.4 meV per GPa.", "The gap stays direct, so the least direct gap has nearly the same slope."]}, "run_times": {"this_property": ["r²SCAN+rVV10 relaxation in a fixed cell, 8 runs (8 atoms, 200 k-points): from 8 s (3 steps) to 13 s (5 steps) on 16 vCPUs (AMD EPYC), summing to 84 s.", "r²SCAN+rVV10 single point with band energies, 3 runs (8 atoms, 54 k-points): from 17 s (bands at 42 k-points) to 21 s (bands at 54 k-points) on 4 vCPUs (AMD EPYC), summing to 55 s.", "Together these used 26 vCPU-minutes."]}}